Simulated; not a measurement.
{"formula": "YZrZn", "space_group": "Cmcm", "property": "optical response and colour of a metal", "method": {"name": "r²SCAN", "program": "dft", "known_error": "In our tests on 21 metals, its reflectance near 633 nm missed the measured one by 4 percentage points in the median, but by 19 to 28 in copper, TiN and AuAl₂, and in an earlier test by 38 in VN."}, "notes": ["The spectrum is that of independent particles, without local fields or spin–orbit coupling. The free electrons' damping isn't calculated, but taken as 0.1 eV. The transitions between bands are smeared by 0.1 eV, and their lifetimes, which would smooth peaks and dips, are left out.", "A reflectance is a flat surface's at normal incidence, and the colour is that of its mirror reflection in daylight. They and ε are means over polarisations. The film is free-standing and has that mean ε, and the sunlight is AM1.5G. The sphere is far smaller than the wavelength, and a value for a range is a mean over photon energy. The dip is the lowest clear local minimum from 390 to 750 nm, and its place is only rough.", "The lowest plasmon is taken as the first energy at which ε₁ rises through zero with an ε₂ under 2, or under 5 if that zero is sharp. The strongest peak of energy loss can lie far higher. Over 8 eV ε₁ often grazes zero, so the plasmon can be many eV wide, and another zero could have counted. Its energy hasn't been tested against measurement."], "values": {"unscreened_plasma_energy_of_free_electrons_eV": 3.43, "least_unscreened_plasma_energy_over_polarisations_eV": 2.93, "polarisation_of_plasmon_and_onset": "along a", "lowest_plasmon_eV": 14.07, "interband_onset_eV": null, "reflectance_percent": {"450 nm": 56, "550 nm": 54, "633 nm": 51, "650 nm": 51}, "permittivity_at_633_nm": {"ε1": 2.9, "ε2": 19}, "dip_in_reflectance": {"wavelength_nm": 620, "reflectance_percent": 51}, "interband_ε2": {"0.5 eV": 49, "0.75 eV": 37, "1 eV": 33, "1.25 eV": 29, "1.5 eV": 23, "2 eV": 19, "3 eV": 14, "5 eV": 5.7}, "colour_CIELAB": {"L*": 78, "a*": -2, "b*": -2, "C*": 3}, "sunlight_absorbed_by_an_opaque_piece_percent": 43, "daylight_through_a_10_nm_film_percent": 21, "width_of_hyperbolic_range_eV": 0.0, "absorption_of_a_small_sphere_in_water_um2_per_um3": {"400 to 700 nm": 14, "700 to 1350 nm": 5.4}, "mean_interband_ε2_from_800_to_2500_nm": 34}, "structure": {"cell": {"a": 3.397, "b": 16.008, "c": 5.01}, "sites": [["Y", "4c", 0, 0.0844, 0.25], ["Zr", "4c", 0, 0.7763, 0.25], ["Zn", "4c", 0, 0.4285, 0.25]], "relaxed_in": "r²SCAN", "starting_structure": "a calculated one from the Alexandria database"}, "ground_state": {"method": "r²SCAN", "program": "dft", "energy_above_hull_meV_per_atom": 47, "magnetic_order": "none"}, "notes_on_the_results": {"notes": ["The free electrons' plasma energy is 3.43 eV (4.0 along a, 2.9 along b and 3.3 along c). The plasmon is given for light polarised along a, where the crystal conducts best. That polarisation's ε₁ first rises through zero at 0.81 eV, but with an ε₂ of 31 that is too damped to count as a plasmon. The lowest zero that is sharp, or has little loss, is the plasmon at 14.07 eV.", "For light polarised along a, the ε₂ of the transitions between bands is already over 1 at 0.3 eV, the lowest energy that is looked at, so no onset is given. A clear window, in which it stays under 1 just above the plasmon, is looked for only where the plasmon lies under 5 eV.", "The absorption of a small sphere of it in water has no strong, clear peak between 0.5 and 5 eV, but rises to 93 μm² per μm³ by 5 eV. The sphere's plasmon needs ε₁ near −3.5 and a small ε₂.", "From 1.09 eV to 1.85 eV, ε₁ is negative for one polarisation and positive for another, and that is the widest of several such stretches. But to count as hyperbolic it has to be larger in size than ε₂ in both, and no such range is 0.05 eV wide. Within that stretch it comes nearest at 1.44 eV, where ε is 5.2 + 22i along a, 0.29 + 23i along b and −7.6 + 28i along c."]}, "run_times": {"this_property": ["r²SCAN single point with independent-particle optics (6 atoms, 450 k-points, 225-point k-mesh for the optics, 95 bands, k·p interpolation between the k-points): 54 s on 4 vCPUs (AMD EPYC)."]}}